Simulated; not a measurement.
{"formula": "Y2AgCuO4", "space_group": "P-6m2", "property": "Pockels effect", "method": {"name": "r²SCAN perturbation theory for χ⁽²⁾, the Raman tensors, the Born charges and the vibrations at Γ, in a clamped cell at 0 K and at low optical frequency", "program": "The DFT code, with our own scripts for combining those by Veithen, Gonze and Ghosez's formula", "known_error": "In our tests on ten bulk crystals with gaps over 1.5 eV in r²SCAN, a main entry was typically 16% from the measured one and 0.6 to 1.3 times it, but three or four times off against films of AlN and GaN, and other entries were rougher."}, "notes": ["r is in Voigt's notation, with x along a and z along c. Symmetry gives the entries that aren't listed, and all change sign in the inverted crystal.", "Each largest value is over all polarisations of the light and directions of the field. The field's sense, which isn't given, is the one that makes r positive, and its parts' signs follow that.", "A field E changes the refractive index n by −n³rE/2.", "Copper's filled 3d levels lie too high in r²SCAN, which often makes the gap far too narrow, so the electrons' response may be several times too large.", "The remaining notes are on the crystal's structure and ground state.", "r²SCAN binds monovalent Cu in oxides too weakly against divalent Cu and the metal, by about 0.1 eV for each Cu atom in our test against measurement. So it makes Cu₂O unstable against CuO and Cu, though the real one is stable.", "r²SCAN puts Cu's and Ag's filled d levels too high, so such a compound's gap is typically 0.8 to 1.5 eV too narrow, and can close."], "values": {"largest_r_pm_per_V": 0.45, "largest_n3r_pm_per_V": 4.69, "largest_n3r_over_the_permittivity_along_the_field_pm_per_V": 0.42, "of_the_largest_r": {"light_polarised": "along a", "field": "at θ = 90° from z and φ = 90° from x", "electrons_part_pm_per_V": 0.32, "ions_part_pm_per_V": 0.13, "clamped_permittivity_along_the_field": 11.3, "vibrations_that_give_most": [{"frequency_cm-1": 121, "part_pm_per_V": 0.34, "kinetic_energy": "71% on Cu and 26% on Y"}, {"frequency_cm-1": 323, "part_pm_per_V": -0.21, "kinetic_energy": "80% on O and 18% on Y"}, {"frequency_cm-1": 391, "part_pm_per_V": 0.07, "kinetic_energy": "99% on O"}]}, "r_pm_per_V": {"r22": -0.45}, "electrons_parts_pm_per_V": {"r22": -0.32}, "ions_parts_pm_per_V": {"r22": -0.13}, "refractive_indices_for_light_polarised": {"across c": 2.185, "along c": 2.086}}, "structure": {"cell": {"a": 3.518, "c": 11.87}, "sites": [["Ag", "1a", 0, 0, 0], ["Y", "2h", "1/3", "2/3", 0.2607], ["Cu", "1f", "2/3", "1/3", 0.5], ["O", "2g", 0, 0, 0.1734], ["O", "2i", "2/3", "1/3", 0.3476]], "relaxed_in": "r²SCAN", "starting_structure": "a calculated one from the Open Quantum Materials Database"}, "ground_state": {"method": "r²SCAN", "program": "dft", "energy_above_hull_meV_per_atom": 76, "magnetic_order": "none"}, "notes_on_the_results": {"notes": ["The electrons' response keeps r²SCAN's own gap, which is about 2.4 eV on its k-mesh, though a mesh can miss the band edges. The cell is clamped, as above its acoustic resonances, so the part that a piezoelectric strain adds is left out.", "The product n³r is largest for about the same light and field as r.", "The ratio of n³r to the clamped permittivity along the field is largest for about the same light and field as r."]}, "run_times": {"this_property": ["r²SCAN DFPT Raman tensors and χ⁽²⁾ with their ground state (8 atoms, 98 k-points, 192-point k-mesh for the density and further k-points of its own for the field's response): 29 s on 16 vCPUs (AMD EPYC).", "r²SCAN DFPT Γ-point phonons, permittivity and Born charges with their ground state (8 atoms, 192 k-points, further k-points of its own for the field's response): 37 s on 16 vCPUs (Intel Xeon).", "Together these used 18 vCPU-minutes."]}}